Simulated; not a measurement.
{"formula": "Sm2CoScO6", "space_group": "P2_1/c", "property": "point defect", "of": {"defect": "Sm on Sc's site"}, "method": {"name": "HSE06 supercell at one k-point, with the atoms held where r²SCAN left them after a search in PBEsol, and corrected for its size, with the 4f electrons of Sm held in the core, as many as Sm³⁺ has", "program": "VASP 6.6.1, with our DFT code for the band gap and the permittivities, and pydefect 0.10.1 for the correction", "known_error": "This sort of defect wasn't checked systematically, but donors' levels deeper than 0.1 eV were 0.3 eV from measured ones on average, and anion vacancies' 0.5 eV; any level at which the 4f shell of Sm gains or loses an electron is missing, and so is any charge that needs one."}, "notes": ["Charges from +2 to −2 were calculated, in a supercell of 80 atoms whose images lie 10.8 Å apart. There, at one mean-value k-point, away from Γ, VASP relaxed 16 defect structures with PBEsol, and then, with r²SCAN, the best at each charge that the defect held. A relaxation stops, often at its first step in the second functional, once it is predicted to gain under 4 meV more in the first or 8 meV in the second, and that gain is counted. One that runs out of steps may have up to 50 meV left. The size correction (after Kumagai and Oba) uses a static permittivity of 17.7 to 19.8 by axis.", "The remaining notes are on the crystal's structure and ground state.", "Sm is calculated as trivalent, with its 4f electrons held in the core, so their moment and levels are left out. Its PAW file is pslibrary's, regenerated with an added f projector that was set by agreement with VASP.", "Sm's empty 4f level may really lie below the conduction band, and narrow the gap.", "The gap in r²SCAN is usually too narrow, unless a real 4f level lies inside it."], "caution": "Some of these results are doubtful; see the notes after them.", "values": {"stable_charges": null, "transition_levels": null}, "structure": {"cell": {"a": 5.378, "b": 5.567, "c": 9.348, "beta": 124.58}, "sites": [["Sm", "4e", 0.2346, 0.0569, 0.7495], ["Co", "2a", 0, 0, 0], ["Sc", "2d", 0.5, 0, 0.5], ["O", "4e", 0.143, 0.2135, 0.4504], ["O", "4e", 0.2396, 0.6965, 0.4523], ["O", "4e", 0.3322, 0.0264, 0.2398]], "relaxed_in": "r²SCAN", "starting_structure": "a calculated one from the Alexandria database"}, "ground_state": {"method": "r²SCAN", "program": "our DFT code", "energy_above_hull_meV_per_atom": 9, "magnetic_order_without_4f_moments": "none"}, "notes_on_the_results": {"notes": ["VASP then ran HSE06 on four of the defect's structures and on the perfect cell, with the atoms held. Those are the states that were stable in r²SCAN or might become so, and the hybrid hasn't tested any other charge. The valence-band top is the perfect cell's highest level, moved by r²SCAN's step from its k-point to the true top, and the gap of 4.3 eV is HSE06's by our DFT code. The 4f electrons of Sm are held in the core, so any band edge, level or trapping that they would bring is left out.", "Its levels in HSE06 aren't settled, since not every run finished soundly.", "Counting from the valence-band top, the study from r²SCAN's energies, in the same gap, has (+1/0) at 1.53 eV. Not all of that study's levels are settled.", "These further numbers aren't settled. By HSE06's own states, at +1 and 0, (+1/0) lies 0.85 eV above the valence-band top.", "An electron that might trap itself beside it wasn't sought. The host's Co may turn high-spin beside a defect, which wasn't sought, so lower states may have been missed."]}, "run_times": {"this_property": ["Our DFT code, r²SCAN single point (20 atoms, 36 k-points): 12 s on 4 vCPUs (Intel Xeon).", "Our DFT code, HSE06 single point with band energies (20 atoms, 54 k-points, bands at 3 k-points): 1.9 min on 16 vCPUs (AMD EPYC).", "Our DFT code, r²SCAN single point with band energies (20 atoms, 90 k-points, bands at 4 k-points): 24 s on 4 vCPUs (Intel Xeon).", "Our DFT code, r²SCAN DFPT Γ-point phonons, permittivity and Born charges with their ground state (20 atoms, 72 k-points, 288-point k-mesh for the field's response in a reduced basis): 17 min on 16 vCPUs (Intel Xeon).", "pydefect, finite-size charge corrections, 19 runs: 2 to 3 s each on 4 vCPUs (AMD EPYC), summing to 48 s.", "Its runs, timed or not, include those on the perfect crystal, and the semilocal search for the defect's structures."]}}